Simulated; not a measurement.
{"formula": "BaP10", "space_group": "Cmc2_1", "property": "Pockels effect", "method": {"name": "r²SCAN perturbation theory for χ⁽²⁾, the Raman tensors, the Born charges and the vibrations at Γ, in a clamped cell at 0 K and at low optical frequency", "program": "The DFT code, with our own scripts for combining those by Veithen, Gonze and Ghosez's formula", "known_error": "In our tests on three crystals whose gaps in r²SCAN are under 1.5 eV, CdSe's r was 0.9 times the measured one, GaAs's 1.4 times, and CuCl's had the wrong sign."}, "notes": ["r is in Voigt's notation, with x, y and z along a, b and c. Symmetry gives the entries that aren't listed, and all change sign in the inverted crystal.", "Each largest value is over all polarisations of the light and directions of the field. The field's sense, which isn't given, is the one that makes r positive, and its parts' signs follow that.", "A field E changes the refractive index n by −n³rE/2.", "The remaining notes are on the crystal's structure and ground state.", "The gap in r²SCAN is typically 20 to 30% too narrow, by our tests."], "values": {"largest_r_pm_per_V": 1.23, "largest_n3r_pm_per_V": 37.1, "largest_n3r_over_the_permittivity_along_the_field_pm_per_V": 2.75, "of_the_largest_r": {"light_polarised": "along c", "field": "along c", "electrons_part_pm_per_V": 1.26, "ions_part_pm_per_V": -0.03, "clamped_permittivity_along_the_field": 13.5, "vibrations_that_give_most": [{"frequency_cm-1": 62, "part_pm_per_V": -0.68, "kinetic_energy": "53% on P and 47% on Ba"}, {"frequency_cm-1": 48, "part_pm_per_V": 0.48, "kinetic_energy": "57% on Ba and 43% on P"}, {"frequency_cm-1": 97, "part_pm_per_V": 0.23, "kinetic_energy": "58% on P and 42% on Ba"}]}, "r_pm_per_V": {"r33": -1.23, "r42": 0.8, "r13": -0.59, "r23": 0.24, "r51": 0.03}, "electrons_parts_pm_per_V": {"r33": -1.26, "r42": 0.69, "r13": -0.39, "r23": 0.95, "r51": -0.38}, "ions_parts_pm_per_V": {"r33": 0.03, "r42": 0.12, "r13": -0.21, "r23": -0.72, "r51": 0.41}, "refractive_indices_for_light_polarised": {"along a": 3.087, "along b": 2.636, "along c": 3.11}}, "structure": {"cell": {"a": 6.485, "b": 12.864, "c": 12.119}, "sites": [["Ba", "4a", 0, 0.1868, 0], ["P", "4a", 0, 0.0682, 0.4482], ["P", "4a", 0, 0.0907, 0.726], ["P", "4a", 0, 0.1879, 0.5779], ["P", "4a", 0, 0.3901, 0.4005], ["P", "4a", 0, 0.4087, 0.2234], ["P", "4a", 0, 0.4471, 0.9404], ["P", "8b", 0.2453, 0.3746, 0.8409], ["P", "8b", 0.2496, 0.0228, 0.1906]], "relaxed_in": "r²SCAN", "starting_structure": "a calculated one from the Materials Project"}, "ground_state": {"method": "r²SCAN", "program": "dft", "energy_above_hull_meV_per_atom": 0, "magnetic_order": "none"}, "notes_on_the_results": {"notes": ["The electrons' response keeps r²SCAN's own gap, which is about 1.5 eV on its k-mesh, though a mesh can miss the band edges. The cell is clamped, as above its acoustic resonances, so the part that a piezoelectric strain adds is left out.", "An assumed error of 0.06 eV/Å² in the force constants could change the largest r by about 0.14 pm/V.", "The product n³r is largest for about the same light and field as r.", "The ratio of n³r to the clamped permittivity along the field is largest for about the same light and field as r."]}, "run_times": {"this_property": ["r²SCAN DFPT Raman tensors and χ⁽²⁾ with their ground state (22 atoms, 32 k-points, 196-point k-mesh for the density and further k-points of its own for the field's response): 5.7 min on 16 vCPUs (AMD EPYC).", "r²SCAN DFPT Γ-point phonons, permittivity and Born charges with their ground state (22 atoms, 48 k-points, further k-points of its own for the field's response): 2.4 min on 16 vCPUs (AMD EPYC).", "Together these used 2.2 vCPU-hours."]}}